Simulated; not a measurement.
{"material": "ZrGe₂ on BP(001)", "family": "semiconductors under one contact", "design": {"semiconductor": "BP", "face": "(001)", "contact": "ZrGe2"}, "name": "ZrGe₂ on BP(001)", "semiconductor": "BP", "semiconductor_face": "(001)", "contact": "ZrGe2", "contact_structure": "C49", "contact_space_group": "Cmcm", "spin": "none, so any magnetic order is left out", "terminating_element": null, "segregated_element": null, "method": "Periodic cells of alternating semiconductor and contact, each with two interfaces and its own orientation of the contact, which takes the strain. The learned potential PET-MAD chose each cell's endings and arrangement. Our DFT code then relaxed all but the semiconductor's middle in r²SCAN (PAW, 480 eV). A barrier joins r²SCAN's Fermi level to the bulk's HSE06 band edges through the electrostatic potential in that middle, with spin–orbit coupling in the valence edge. It and the interface energy are means of the cell's two interfaces. The interface energy is against the bulk semiconductor and the strained contact, whose strain energy is the learned potential's, at the chemical potentials given, which are in the middle of any range that is left free, and against the pure element for any added atoms. That with no reservoir has each cell at the potentials that favour it least, of those that the two crystals allow. A relaxation has settled once its forces are under 0.12 eV/Å and the next step promises under 0.03 eV, or once they are under 0.35 eV/Å and two steps have gained under 0.03 eV.", "check_against_measurements": {"summary": "The calculated electron barriers were compared with 84 published values, for cleanly laid metals and a few silicides on 16 semiconductors, and their difference between two semiconductors under one contact was 0.42 eV off (root mean square), or 0.38 eV without two partly finished cases. Diamond, SiC, GaN and ZnO were then set aside, as their barriers had been 0.6 to 1.2 eV off in separate checks of changing the contact, and on the other eleven it was 0.30 eV off, against 0.58 eV for predicting none, with barriers that were 0.16 eV too low on average, and nearly 0.4 eV on ZnS, ZnTe and CdTe. The difference between two contacts on one III–V crystal was worse than predicting none, and so was that between two nitrides or other such compounds on Si or Ge. On Ge, counting a later comparison, six of the seven contacts that were calculated under 0.35 eV measure 0.49 to 0.60. The ordered alloys, InAs, GaSb, AlSb, AlP, BP, BAs, BeTe, CdSe, the polar faces of CdS, compound contacts on any of these but Si and Ge, hole barriers, interface energies and the effect of changing the face are unchecked.", "properties": {"electron barrier": {"bar": "missed, with an error in a change of 0.42 eV, against a bar of 0.40 and 1.50 for predicting no change, once two partly finished cases are counted", "least_change_taken_as_resolved": "0.45 eV"}}, "failed": {"a barrier's change between two contacts on one III–V crystal": "an error in a change of 0.22 eV, against a bar of 0.40 and 0.17 for predicting no change", "a barrier's change between two nitrides or other such compounds on Si or Ge": "an error in a change of 0.36 eV, against a bar of 0.40 and 0.26 for predicting no change"}}, "notes": ["with one cell, the barrier is that of the arrangement found, and another search could give a different one", "every interface is clean and at 0 K; the search lets the outer 3 to 4 Å of each crystal mix, which for a reactive metal can take up most or all of the contact, as that may be only 11 Å thick", "the search is short and can miss the lowest arrangement, and the barriers have no image lowering or band bending", "the k-mesh is shifted to leave out the zone's centre, so states at a band's very edge aren't sampled; a negative barrier means that the Fermi level lies in the band, and its size is rough", "VASP supplied the band edges' small steps from the k-mesh to the true extrema, and the spin–orbit shift"], "caution": "Some of these results are doubtful; see the notes after them.", "electron_barrier_eV": 1.39, "hole_barrier_eV": 0.56, "hse06_band_gap_eV": 1.95, "interface_energy_J_per_m2": 1.0, "interface_energy_with_no_reservoir_J_per_m2": 1.89, "values_are": "means over the cells", "cells_without_a_result": 0, "barrier_standard_error_eV": 0.27, "barrier_standard_error_is": "from the difference between a cell's two interfaces", "chemical_potentials_against_the_elements_eV": {"B": -0.48, "P": -0.48, "Zr": -0.94, "Ge": -0.47}, "cells": [{"contact_face": "(010)", "contact_strains_percent": [-5.0, -6.0], "area_angstrom2": 51.3, "formula": "B45Ge32P49Zr20", "electron_barrier_eV": 1.39, "hole_barrier_eV": 0.56, "interface_energy_J_per_m2": 1.0, "rough_electron_barriers_at_the_semiconductors_upper_and_lower_faces_from_the_field_in_its_middle_eV": [1.66, 1.11], "k_mesh": [4, 4, 1], "largest_force_eV_per_angstrom": 0.056, "relaxation_settled": true, "thickest_mixed_layer_angstrom": 0.0, "contact_atoms": 52, "contact_atoms_over_3.6_angstrom_from_the_semiconductors": 36, "structure_from_the_learned_potential": {"lattice_angstrom": [[3.205, 6.409, 0.0], [-6.409, 3.205, 0.0], [1.536, 2.652, 39.972]], "species": ["Ge", "Ge", "Ge", "Ge", "Ge", "Ge", "Ge", "Ge", "Zr", "Zr", "Zr", "Zr", "P", "P", "P", "P", "P", "B", "B", "B", "B", "B", "P", "P", "P", "P", "P", "B", "B", "B", "B", "B", "P", "P", "P", "P", "P", "B", "B", "B", "B", "B", "P", "P", "P", "P", "P", "B", "B", "B", "B", "B", "P", "P", "P", "P", "P", "B", "B", "B", "B", "B", "P", "P", "P", "P", "P", "B", "B", "B", "B", "B", "P", "P", "P", "P", "P", "B", "B", "B", "B", "B", "P", "P", "P", "P", "P", "B", "B", "B", "B", "B", "P", "P", "P", "P", "P", "B", "B", "B", "B", "B", "P", "P", "P", "P", "Zr", "Zr", "Zr", "Zr", "Ge", "Ge", "Ge", "Ge", "Ge", "Ge", "Ge", "Ge", "Zr", "Zr", "Zr", "Zr", "Ge", "Ge", "Ge", "Ge", "Ge", "Ge", "Ge", "Ge", "Zr", "Zr", "Zr", "Zr", "Ge", "Ge", "Ge", "Ge", "Ge", "Ge", "Ge", "Ge", "Zr", "Zr", "Zr", "Zr"], "cartesian_positions_angstrom": [[-1.527, 5.345, -15.143], [1.653, 3.776, -15.075], [-3.119, 2.159, -14.97], [0.047, 0.549, -14.921], [-0.614, 6.755, -13.32], [0.803, 2.308, -13.24], [-2.185, 3.846, -13.232], [2.254, 5.318, -13.19], [-4.755, 2.88, -12.74], [-3.118, 6.197, -12.533], [-1.541, 1.412, -12.46], [0.032, 4.618, -11.324], [-1.666, 6.534, -10.299], [-1.614, 3.001, -10.232], [1.605, 6.43, -10.22], [-4.805, 3.65, -10.203], [-4.733, 5.98, -10.148], [-0.025, 6.432, -9.14], [-3.198, 3.254, -9.088], [0.0, 0.032, -9.078], [-0.016, 3.149, -9.076], [-3.17, 6.368, -9.032], [-3.198, 8.017, -7.975], [-0.005, 4.805, -7.97], [-0.04, 8.032, -7.97], [-3.143, 4.799, -7.894], [-0.02, 1.589, -7.895], [1.608, 4.817, -6.838], [-1.613, 8.008, -6.811], [-1.634, 1.609, -6.802], [-4.793, 4.802, -6.798], [-1.573, 4.796, -6.776], [-4.808, 3.2, -5.667], [1.606, 3.211, -5.681], [1.591, 6.408, -5.678], [-1.601, 3.198, -5.656], [-1.594, 6.411, -5.667], [-0.0, 6.411, -4.531], [-3.206, 3.205, -4.529], [-3.203, 6.411, -4.537], [-0.006, 0.0, -4.538], [0.007, 3.202, -4.533], [-3.205, 1.602, -3.399], [-3.205, 4.807, -3.399], [-3.205, 8.012, -3.399], [0.0, 1.602, -3.399], [0.0, 4.807, -3.399], [1.602, 4.807, -2.266], [-1.602, 1.602, -2.266], [-1.602, 4.807, -2.266], [-1.602, 8.012, -2.266], [-4.807, 4.807, -2.266], [1.602, 6.409, -1.133], [-1.602, 3.205, -1.133], [-1.602, 6.409, -1.133], [-4.807, 3.205, -1.133], [1.602, 3.205, -1.133], [-3.205, 6.409, 0.0], [0.0, 0.0, 0.0], [0.0, 3.205, 0.0], [0.0, 6.409, 0.0], [-3.205, 3.205, 0.0], [-3.205, 8.012, 1.133], [0.0, 1.602, 1.133], [0.0, 4.807, 1.133], [-3.205, 1.602, 1.133], [-3.205, 4.807, 1.133], [-1.602, 4.807, 2.266], [-1.602, 8.012, 2.266], [-4.807, 4.807, 2.266], [1.602, 4.807, 2.266], [-1.602, 1.602, 2.266], [-1.602, 6.409, 3.399], [-4.807, 3.205, 3.399], [1.602, 3.205, 3.399], [1.602, 6.409, 3.399], [-1.602, 3.205, 3.399], [0.006, 3.21, 4.545], [-0.007, 6.404, 4.534], [-3.198, 3.209, 4.533], [-3.211, 6.405, 4.545], [0.0, -0.0, 4.508], [-0.019, 4.817, 5.707], [-3.204, 1.602, 5.654], [-3.191, 4.796, 5.705], [-3.241, 8.032, 5.651], [0.034, 1.582, 5.65], [-1.651, 8.027, 6.729], [-1.554, 1.586, 6.731], [-4.788, 4.777, 6.832], [1.58, 4.835, 6.831], [-1.606, 4.806, 6.897], [-4.809, 6.408, 7.932], [-1.654, 6.513, 7.956], [-1.553, 3.1, 7.958], [1.572, 6.483, 7.976], [-4.78, 3.128, 7.976], [-3.143, 2.517, 8.97], [-0.065, 7.095, 8.97], [0.063, 3.07, 9.058], [-3.272, 6.542, 9.057], [-3.208, 9.612, 9.133], [-3.794, 7.988, 10.315], [0.586, 1.624, 10.318], [-2.52, 3.197, 10.725], [-0.688, 6.417, 10.728], [-0.025, 3.99, 11.45], [-3.181, 5.623, 11.452], [-4.793, 2.403, 11.57], [1.585, 7.212, 11.57], [-4.805, 6.41, 13.692], [-1.601, 4.807, 13.742], [-6.407, 3.206, 13.749], [-0.796, 2.409, 13.758], [-2.404, 7.205, 13.758], [0.812, 5.595, 13.758], [-4.013, 4.018, 13.759], [-3.203, 1.602, 13.798], [-0.802, 6.403, 15.983], [2.404, 4.802, 15.975], [-2.403, 3.21, 15.984], [0.8, 1.606, 15.975], [0.003, 4.004, 16.908], [-3.208, 5.609, 16.906], [-1.602, 0.8, 16.902], [-4.808, 2.404, 16.9], [0.799, 5.606, 18.62], [-2.406, 7.21, 18.619], [-0.803, 2.403, 18.621], [-4.009, 4.005, 18.619], [1.601, 3.203, 19.536], [-1.607, 4.807, 19.536], [3.202, 6.408, 19.533], [-0.004, 8.01, 19.534], [0.002, 4.006, 21.756], [-3.204, 5.608, 21.783], [-1.601, 0.8, 21.754], [-4.807, 2.405, 21.766], [-4.0, 8.007, 21.77], [-0.806, 6.41, 21.771], [-5.602, 4.805, 21.768], [-2.406, 3.208, 21.768], [0.799, 5.579, 23.985], [-2.414, 7.212, 24.013], [-0.791, 2.425, 23.974], [-4.011, 4.009, 24.006]]}, "structure_relaxed_in_r2scan": {"lattice_angstrom": [[3.205, 6.409, 0.0], [-6.409, 3.205, 0.0], [1.545, 2.615, 40.072]], "species": ["Ge", "Ge", "Ge", "Ge", "Ge", "Ge", "Ge", "Ge", "Zr", "Zr", "Zr", "Zr", "P", "P", "P", "P", "P", "B", "B", "B", "B", "B", "P", "P", "P", "P", "P", "B", "B", "B", "B", "B", "P", "P", "P", "P", "P", "B", "B", "B", "B", "B", "P", "P", "P", "P", "P", "B", "B", "B", "B", "B", "P", "P", "P", "P", "P", "B", "B", "B", "B", "B", "P", "P", "P", "P", "P", "B", "B", "B", "B", "B", "P", "P", "P", "P", "P", "B", "B", "B", "B", "B", "P", "P", "P", "P", "P", "B", "B", "B", "B", "B", "P", "P", "P", "P", "P", "B", "B", "B", "B", "B", "P", "P", "P", "P", "Zr", "Zr", "Zr", "Zr", "Ge", "Ge", "Ge", "Ge", "Ge", "Ge", "Ge", "Ge", "Zr", "Zr", "Zr", "Zr", "Ge", "Ge", "Ge", "Ge", "Ge", "Ge", "Ge", "Ge", "Zr", "Zr", "Zr", "Zr", "Ge", "Ge", "Ge", "Ge", "Ge", "Ge", "Ge", "Ge", "Zr", "Zr", "Zr", "Zr"], "cartesian_positions_angstrom": [[-1.52, 5.401, -15.135], [1.628, 3.792, -15.097], [-3.139, 2.171, -15.03], [0.051, 0.623, -14.99], [-0.62, 6.823, -13.321], [0.791, 2.347, -13.248], [-2.245, 3.852, -13.345], [2.298, 5.378, -13.316], [-4.768, 2.951, -12.782], [-3.107, 6.234, -12.51], [-1.545, 1.441, -12.411], [0.032, 4.626, -11.383], [-1.691, 6.517, -10.275], [-1.602, 3.077, -10.221], [1.604, 6.334, -10.215], [-4.796, 3.633, -10.193], [-4.731, 6.004, -10.124], [-0.033, 6.43, -9.133], [-3.196, 3.258, -9.083], [0.004, 0.02, -9.08], [-0.006, 3.143, -9.069], [-3.171, 6.359, -9.01], [-3.195, 8.011, -7.955], [-0.008, 4.804, -7.962], [-0.032, 8.035, -7.974], [-3.153, 4.794, -7.875], [-0.02, 1.58, -7.902], [1.602, 4.816, -6.828], [-1.605, 8.009, -6.809], [-1.63, 1.607, -6.806], [-4.802, 4.792, -6.792], [-1.573, 4.792, -6.77], [-4.808, 3.196, -5.661], [1.603, 3.206, -5.677], [1.592, 6.409, -5.675], [-1.6, 3.197, -5.653], [-1.59, 6.41, -5.665], [0.002, 6.411, -4.529], [-3.206, 3.204, -4.528], [-3.201, 6.41, -4.539], [-0.005, -0.001, -4.537], [0.005, 3.2, -4.531], [-3.205, 1.602, -3.399], [-3.205, 4.807, -3.399], [-3.205, 8.012, -3.399], [0.0, 1.602, -3.399], [0.0, 4.807, -3.399], [1.602, 4.807, -2.266], [-1.602, 1.602, -2.266], [-1.602, 4.807, -2.266], [-1.602, 8.012, -2.266], [-4.807, 4.807, -2.266], [1.602, 6.409, -1.133], [-1.602, 3.205, -1.133], [-1.602, 6.409, -1.133], [-4.807, 3.205, -1.133], [1.602, 3.205, -1.133], [-3.205, 6.409, 0.0], [0.0, 0.0, 0.0], [0.0, 3.205, 0.0], [0.0, 6.409, 0.0], [-3.205, 3.205, 0.0], [-3.205, 8.012, 1.133], [0.0, 1.602, 1.133], [0.0, 4.807, 1.133], [-3.205, 1.602, 1.133], [-3.205, 4.807, 1.133], [-1.602, 4.807, 2.266], [-1.602, 8.012, 2.266], [-4.807, 4.807, 2.266], [1.602, 4.807, 2.266], [-1.602, 1.602, 2.266], [-1.602, 6.409, 3.399], [-4.807, 3.205, 3.399], [1.602, 3.205, 3.399], [1.602, 6.409, 3.399], [-1.602, 3.205, 3.399], [0.008, 3.209, 4.544], [-0.007, 6.405, 4.531], [-3.197, 3.209, 4.531], [-3.212, 6.405, 4.544], [0.0, -0.0, 4.504], [-0.013, 4.818, 5.702], [-3.205, 1.602, 5.646], [-3.19, 4.796, 5.703], [-3.239, 8.035, 5.644], [0.034, 1.578, 5.644], [-1.649, 8.031, 6.722], [-1.556, 1.582, 6.722], [-4.792, 4.773, 6.827], [1.588, 4.84, 6.827], [-1.601, 4.807, 6.886], [-4.806, 6.409, 7.92], [-1.648, 6.516, 7.935], [-1.557, 3.098, 7.935], [1.572, 6.489, 7.973], [-4.777, 3.125, 7.974], [-3.138, 2.516, 8.95], [-0.066, 7.098, 8.95], [0.053, 3.09, 9.03], [-3.257, 6.519, 9.033], [-3.205, 9.613, 9.11], [-3.772, 7.985, 10.32], [0.565, 1.631, 10.319], [-2.524, 3.21, 10.706], [-0.681, 6.403, 10.705], [-0.026, 3.989, 11.417], [-3.18, 5.626, 11.417], [-4.768, 2.374, 11.564], [1.562, 7.239, 11.565], [-4.809, 6.41, 13.697], [-1.6, 4.806, 13.722], [-6.405, 3.202, 13.76], [-0.798, 2.415, 13.771], [-2.408, 7.204, 13.772], [0.81, 5.601, 13.774], [-4.013, 4.01, 13.776], [-3.207, 1.605, 13.814], [-0.803, 6.404, 16.021], [2.4, 4.799, 16.013], [-2.402, 3.212, 16.023], [0.805, 1.61, 16.009], [0.002, 4.004, 16.946], [-3.206, 5.61, 16.94], [-1.599, 0.8, 16.934], [-4.809, 2.405, 16.937], [0.798, 5.61, 18.637], [-2.407, 7.211, 18.634], [-0.802, 2.403, 18.635], [-4.004, 4.007, 18.635], [1.601, 3.206, 19.559], [-1.604, 4.808, 19.563], [3.206, 6.409, 19.545], [-0.003, 8.012, 19.55], [0.001, 4.006, 21.81], [-3.206, 5.611, 21.82], [-1.603, 0.801, 21.796], [-4.808, 2.405, 21.795], [-4.003, 8.01, 21.804], [-0.804, 6.414, 21.803], [-5.606, 4.804, 21.8], [-2.409, 3.209, 21.804], [0.789, 5.589, 24.036], [-2.39, 7.229, 24.066], [-0.784, 2.417, 24.039], [-4.034, 3.992, 24.053]]}}], "notes_on_the_results": {"notes": ["in cell 1 the two interfaces together are rich in the semiconductor's anions, as the search could choose among a face's endings and add atoms; a real contact with fewer to draw on could have another barrier", "at hole barriers under 0.37 eV the Fermi level is inside r²SCAN's own valence band, whose holes may hold the barrier up", "the search could add or remove atoms at the chemical potentials given, as if from a reservoir, and the interface energy includes what that gained; had the two crystals been their only source, with pure elements left over, the same cells would give 1.89 J/m², or less if those elements reacted in turn"]}, "run_times": ["structure search with the learned potential PET-MAD (146 atoms): 1,021 s on 16 vCPUs (AMD EPYC).", "r²SCAN relaxation in our DFT code (146 atoms): 157 s on 16 vCPUs (AMD EPYC).", "r²SCAN single point in our DFT code (146 atoms): 409 s on 16 vCPUs (AMD EPYC)."]}